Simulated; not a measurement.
{"formula": "Lu2Sn2O7", "space_group": "Fd-3m", "property": "point defect", "of": {"defect": "Sb on Sn's site"}, "method": {"name": "DD-RSH-CAM supercell at one k-point, with the atoms held where r²SCAN left them after a search in PBEsol, and corrected for its size", "program": "Our DFT code for the hybrid's energies, with VASP 6.6.1 for the search and the defect's orbitals, our DFT code for the band gap and the permittivities, and pydefect 0.10.1 for the correction", "known_error": "Seventeen donors' levels were 0.19 eV from measured ones on average, but the six deeper than 0.1 eV were 0.4 off and the worst 1.7. Those checks against measurement, and any on this hybrid's levels in the notes, took its energies from VASP, and weren't repeated with our DFT code's, which are used here."}, "notes": ["Charges from +1 to −1 were calculated, in a supercell of 88 atoms whose images lie 10.3 Å apart. There, at one mean-value k-point, away from Γ, VASP relaxed ten defect structures with PBEsol, and then, with r²SCAN, the best at each charge that the defect held. A relaxation stops, often at its first step in the second functional, once it is predicted to gain under 4 meV more in the first or 8 meV in the second, and that gain is counted. One that runs out of steps may have up to 50 meV left. The size correction (after Kumagai and Oba) uses a static permittivity of 21.", "Only the nearest neighbours are listed, so longer bonds may be left out.", "In our tests on nine oxides of Zn, Cd or main-group metals, DD-RSH-CAM's gap was always wider than the measured one, by 0.7 eV on average. So this gap may be too wide, and levels may lie nearer one edge or both than is given.", "The remaining notes are on the crystal's structure and ground state.", "The gap in r²SCAN is typically 20 to 30% too narrow, by our tests."], "caution": "Some of these results are doubtful; see the notes after them.", "structure": {"origin_choice": 2, "cell": {"a": 10.3}, "sites": [["Lu", "16c", 0, 0, 0], ["Sn", "16d", 0.5, 0.5, 0.5], ["O", "8a", 0.125, 0.125, 0.125], ["O", "48f", 0.4098, 0.125, 0.125]], "relaxed_in": "r²SCAN", "starting_structure": "a calculated one from the Materials Project"}, "values": {"host_band_gap_eV": 5.64, "stable_charges": [1, -1], "transition_levels": [{"charges": "+1/-1", "above_valence_band_eV": 4.87, "below_conduction_band_eV": 0.77}]}, "ground_state": {"method": "r²SCAN", "program": "our DFT code", "energy_above_hull_meV_per_atom": 0, "magnetic_order": "none"}, "notes_on_the_results": {"notes": ["VASP then ran DD-RSH-CAM on four of the defect's structures and on the perfect cell, with the atoms held. Those are the states that were stable in r²SCAN or might become so, and the hybrid hasn't tested any other charge. The valence-band top is the perfect cell's highest level, moved by r²SCAN's step from its k-point to the true top, and the gap of 5.6 eV is DD-RSH-CAM's by our DFT code. These values leave out spin–orbit coupling, which narrows the ground state's gap by 0.02 eV. DD-RSH-CAM's share of exact exchange falls from 100% at short range to 25% at long range, which is the inverse of the crystal's electronic permittivity, and is half way between at 0.3 Å. Our DFT code then ran each of VASP's DD-RSH-CAM supercells again, with its own PAW files, starting from VASP's spins, and sought no other spin. The hybrid's energies and forces, the potentials for its size corrections and the perfect cell's levels are all our DFT code's. VASP's runs give only the shapes and heights of the defect's orbitals, which decide whether a state counts, and the atoms' shares of the spin.", "As the Fermi level rises through the gap, the defect's charge goes from +1 to −1. (+1/−1) lies 4.87 eV above the valence-band top and 0.77 eV below the conduction-band bottom. It takes more than one electron at once (negative U), and there the charge 0 lies 0.67 eV higher.", "Counting from the valence-band top, the study from r²SCAN's energies, in HSE06's gap of 4.4 eV, has (+1/0) at 3.82 eV; (0/−1) at 3.83 eV. That puts (+1/0) 0.60 eV and (0/−1) 0.59 eV below HSE06's conduction-band bottom. That study's energy at a charge of 0 isn't plain r²SCAN's, whose self-interaction tends to spread a carrier. The trapped electron's energy is taken from its orbital, as calculated in the same structure without that carrier. Not all of that study's levels are settled. That study's figures are by VASP.", "At a charge of +1, it has 6 O at 1.97 Å, where Sn had 6 O at 2.04 Å. At a charge of −1, it has 6 O at 2.07 to 2.31 Å, where Sn had 6 O at 2.04 Å, and lies 0.3 Å off the site.", "At a charge of −1, DD-RSH-CAM leaves a force of 1.0 eV/Å, net of any in the perfect cell, on an atom, so that state might gain up to some tenths of an eV by relaxing. With self-interaction taken out, the study in r²SCAN traps an electron 0.60 eV from the conduction-band bottom, at a charge of 0. Methods can differ by half an eV or more on such a carrier, even on one structure."]}, "run_times": {"this_property": ["Our DFT code, r²SCAN DFPT permittivity and Born charges with their ground state (22 atoms, 4×4×4 k-mesh, further k-points of its own for the field's response): 29 s on 4 vCPUs (Intel Xeon 6975P-C).", "Our DFT code, RPA@r²SCAN dielectric matrix at one q-point with its ground state (22 atoms, 4 k-points, 1,140 empty bands, 150 eV screening cutoff): 30 s on 16 vCPUs (AMD EPYC).", "Our DFT code, DD-RSH-CAM single point (22 atoms, 3×3×3 k-mesh): 39 s on 16 vCPUs (AMD EPYC).", "Our DFT code, r²SCAN single point (22 atoms, 4×4×4 k-mesh): 11 s on 4 vCPUs (AMD EPYC).", "Our DFT code, HSE06 single point (22 atoms, 3×3×3 k-mesh): 21 s on 16 vCPUs (AMD EPYC).", "Our DFT code, r²SCAN single point with band energies (22 atoms, 4×4×4 k-mesh, bands at 4 k-points): 11 s on 4 vCPUs (AMD EPYC).", "Our DFT code, r²SCAN DFPT Γ-point phonons, permittivity and Born charges with their ground state (22 atoms, 4×4×4 k-mesh, further k-points of its own for the field's response): 65 s on 16 vCPUs (AMD EPYC).", "pydefect, finite-size charge corrections, 15 runs: 2 to 3 s each on 4 vCPUs, summing to 36 s.", "pydefect, finite-size charge corrections, 2 runs: 2 to 6 s each on 16 vCPUs (AMD EPYC).", "Our DFT code, DD-RSH-CAM single point of a supercell, 5 runs (88 atoms, 1 k-point): from 4.8 min to 29 min (spin-polarised) on 4 vCPUs (Intel Xeon), summing to 72 min.", "Its runs, timed or not, include those on the perfect crystal, and the semilocal search for the defect's structures."]}}